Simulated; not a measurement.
{"series": "A free film of a compound in the phase monoclinic (P2₁/c) with (-111) faces, 5 layers of cations thick, at its crystal's own lattice, with 1 × (NH3 taken up) on each face of the cell", "what_changes": "the compound", "about": "These values are gathered from the members' own records, and the series may have further members that aren't given here. A pair of members is compared in the methods that have both. The methods disagree on it if two put it in opposite orders, each by more than any stated margin, and it's otherwise too close to tell if one is within that margin. Signs are counted likewise. A percentage is null where the mean size is within the margin. Agreement between methods doesn't show that they're right.", "quantities": [{"quantity": "the mean surface energy of its two faces, against free NH3 at 0 K, in J/m²", "methods_and_checks": ["Single points, in VASP unless another code is named, on r²SCAN+rVV10 structures that the learned potential PET-MAD searched, at 0 K with static nuclei. One-shot HSE06 is HSE06's energy and levels on r²SCAN+rVV10's orbitals, without self-consistency. r²SCAN+rVV10's adsorption energies of water, with no vibrations, against 10 heats measured on oxides' powders: 39% off on average (our mark is 25%), and 10 are too large in size; the changes between them are 59% off (mark 50%), and 26 of 33 go the right way. This missed our marks. r²SCAN+rVV10's adsorption energies of water and ammonia, with no vibrations, against 6 from thermal desorption off single faces of TiO2 and MgO: 24% off on average (our mark is 25%), and 5 are too large in size; the changes between them are 40% off (mark 50%), and 6 of 6 go the right way. This met our marks. r²SCAN+rVV10's surface energies with water, against 7 measured on powders: 62% off on average (our mark is 25%), and 0 are too large in size; the changes between them are 92% off (mark 50%), and 13 of 17 go the right way. This missed our marks. A search with twice the effort, from another seed, found a lower form, by over 0.02 J/m², in 3 of 34 films with an ending or moved ions that keep their phase. The largest gain was 0.09 J/m², or 8% of their mean surface energy. The records give the forms so found, but a film with no such start may have missed as much."], "members": [{"member": "HfO2", "r²SCAN+rVV10": 0.989, "r²SCAN": 0.808, "PBEsol": 0.728, "LDA": 0.83, "one-shot HSE06": 0.741}, {"member": "ZrO2", "r²SCAN+rVV10": 0.902, "r²SCAN": 0.738, "PBEsol": 0.68, "LDA": 0.779, "one-shot HSE06": 0.698}, {"member": "Hf0.5Zr0.5O2", "r²SCAN+rVV10": 0.943, "r²SCAN": 0.771, "PBEsol": 0.703, "LDA": 0.803, "one-shot HSE06": 0.718}], "agreement": {"margin": 0.02, "all methods": {"on_each_member's_sign": {"agree": 3, "disagree": 0}, "on_each_pair's_order": {"agree": 2, "disagree": 0, "too_close_to_tell": 1}}, "r²SCAN against r²SCAN+rVV10": {"on_each_member's_sign": {"agree": 3, "disagree": 0}, "on_each_pair's_order": {"agree": 3, "disagree": 0}, "mean_difference": -0.172, "mean_absolute_difference_as_percent_of_the_mean_size": 18.2, "mean_absolute_difference_in_changes_between_members_as_percent_of_their_mean_size": 19.5}, "PBEsol against r²SCAN+rVV10": {"on_each_member's_sign": {"agree": 3, "disagree": 0}, "on_each_pair's_order": {"agree": 3, "disagree": 0}, "mean_difference": -0.241, "mean_absolute_difference_as_percent_of_the_mean_size": 25.5, "mean_absolute_difference_in_changes_between_members_as_percent_of_their_mean_size": 44.8}, "LDA against r²SCAN+rVV10": {"on_each_member's_sign": {"agree": 3, "disagree": 0}, "on_each_pair's_order": {"agree": 3, "disagree": 0}, "mean_difference": -0.141, "mean_absolute_difference_as_percent_of_the_mean_size": 14.9, "mean_absolute_difference_in_changes_between_members_as_percent_of_their_mean_size": 41.4}, "one-shot HSE06 against r²SCAN+rVV10": {"on_each_member's_sign": {"agree": 3, "disagree": 0}, "on_each_pair's_order": {"agree": 2, "disagree": 0, "too_close_to_tell": 1}, "mean_difference": -0.226, "mean_absolute_difference_as_percent_of_the_mean_size": 23.9, "mean_absolute_difference_in_changes_between_members_as_percent_of_their_mean_size": 50.6}}}, {"quantity": "the film's energy over the compound's usual crystal, against free NH3 at 0 K, in meV per cation", "methods_and_checks": ["Single points, in VASP unless another code is named, on r²SCAN+rVV10 structures that the learned potential PET-MAD searched, at 0 K with static nuclei. One-shot HSE06 is HSE06's energy and levels on r²SCAN+rVV10's orbitals, without self-consistency. r²SCAN+rVV10's adsorption energies of water, with no vibrations, against 10 heats measured on oxides' powders: 39% off on average (our mark is 25%), and 10 are too large in size; the changes between them are 59% off (mark 50%), and 26 of 33 go the right way. This missed our marks. r²SCAN+rVV10's adsorption energies of water and ammonia, with no vibrations, against 6 from thermal desorption off single faces of TiO2 and MgO: 24% off on average (our mark is 25%), and 5 are too large in size; the changes between them are 40% off (mark 50%), and 6 of 6 go the right way. This met our marks. r²SCAN+rVV10's surface energies with water, against 7 measured on powders: 62% off on average (our mark is 25%), and 0 are too large in size; the changes between them are 92% off (mark 50%), and 13 of 17 go the right way. This missed our marks. A search with twice the effort, from another seed, found a lower form, by over 0.02 J/m², in 3 of 34 films with an ending or moved ions that keep their phase. The largest gain was 0.09 J/m², or 8% of their mean surface energy. The records give the forms so found, but a film with no such start may have missed as much."], "members": [{"member": "HfO2", "r²SCAN+rVV10": 269.0, "r²SCAN": 219.8, "PBEsol": 198.0, "LDA": 225.8, "one-shot HSE06": 201.4}, {"member": "ZrO2", "r²SCAN+rVV10": 249.8, "r²SCAN": 204.3, "PBEsol": 188.5, "LDA": 215.7, "one-shot HSE06": 193.5}, {"member": "Hf0.5Zr0.5O2", "r²SCAN+rVV10": 258.7, "r²SCAN": 211.5, "PBEsol": 192.9, "LDA": 220.5, "one-shot HSE06": 197.1}], "agreement": {"margin": 3.0, "all methods": {"on_each_member's_sign": {"agree": 3, "disagree": 0}, "on_each_pair's_order": {"agree": 3, "disagree": 0}}, "r²SCAN against r²SCAN+rVV10": {"on_each_member's_sign": {"agree": 3, "disagree": 0}, "on_each_pair's_order": {"agree": 3, "disagree": 0}, "mean_difference": -47.3, "mean_absolute_difference_as_percent_of_the_mean_size": 18.3, "mean_absolute_difference_in_changes_between_members_as_percent_of_their_mean_size": 19.3}, "PBEsol against r²SCAN+rVV10": {"on_each_member's_sign": {"agree": 3, "disagree": 0}, "on_each_pair's_order": {"agree": 3, "disagree": 0}, "mean_difference": -66.0, "mean_absolute_difference_as_percent_of_the_mean_size": 25.5, "mean_absolute_difference_in_changes_between_members_as_percent_of_their_mean_size": 50.5}, "LDA against r²SCAN+rVV10": {"on_each_member's_sign": {"agree": 3, "disagree": 0}, "on_each_pair's_order": {"agree": 3, "disagree": 0}, "mean_difference": -38.5, "mean_absolute_difference_as_percent_of_the_mean_size": 14.9, "mean_absolute_difference_in_changes_between_members_as_percent_of_their_mean_size": 47.4}, "one-shot HSE06 against r²SCAN+rVV10": {"on_each_member's_sign": {"agree": 3, "disagree": 0}, "on_each_pair's_order": {"agree": 3, "disagree": 0}, "mean_difference": -61.8, "mean_absolute_difference_as_percent_of_the_mean_size": 23.9, "mean_absolute_difference_in_changes_between_members_as_percent_of_their_mean_size": 58.9}}}, {"quantity": "the film's gap, in eV", "methods_and_checks": ["Single points, in VASP unless another code is named, on r²SCAN+rVV10 structures that the learned potential PET-MAD searched, at 0 K with static nuclei. One-shot HSE06 is HSE06's energy and levels on r²SCAN+rVV10's orbitals, without self-consistency. The crystals' ionisation energies in HSE06, one-shot or self-consistent, against 9 from photoemission on oxides and GaN: 7% off on average (our mark is 10%), and 3 are too large in size; the changes between them are 71% off (mark 50%), and 24 of 27 go the right way. This missed our marks. A search with twice the effort, from another seed, found a lower form, by over 0.02 J/m², in 3 of 34 films with an ending or moved ions that keep their phase. The largest gain was 0.09 J/m², or 8% of their mean surface energy. The records give the forms so found, but a film with no such start may have missed as much. With hydrogen on the faces, the levels depend on which of several nearly tied arrangements is lowest. In 33 of our first 94 watered films with several forms, those within 0.1 eV of each other differed by over 0.5 eV in the vacuum's step, and by up to 1.9 eV, or 30% of an ionisation energy. One-shot gaps are wider than self-consistent ones by 10% in TiO2, 32% in CeO2, and within 5% of them in our other compounds that had both."], "members": [{"member": "HfO2", "r²SCAN+rVV10": 4.45, "one-shot HSE06": 5.52}, {"member": "ZrO2", "r²SCAN+rVV10": 4.1, "one-shot HSE06": 5.29}, {"member": "Hf0.5Zr0.5O2", "r²SCAN+rVV10": 4.16, "one-shot HSE06": 5.36}], "agreement": {"margin": 0.05, "one-shot HSE06 against r²SCAN+rVV10": {"on_each_member's_sign": {"agree": 3, "disagree": 0}, "on_each_pair's_order": {"agree": 3, "disagree": 0}, "mean_difference": 1.15, "mean_absolute_difference_as_percent_of_the_mean_size": 27.2, "mean_absolute_difference_in_changes_between_members_as_percent_of_their_mean_size": 37.1}}}, {"quantity": "the crystal's ionisation energy through the film's faces, as their mean, in eV", "methods_and_checks": ["Single points, in VASP unless another code is named, on r²SCAN+rVV10 structures that the learned potential PET-MAD searched, at 0 K with static nuclei. One-shot HSE06 is HSE06's energy and levels on r²SCAN+rVV10's orbitals, without self-consistency. The crystals' ionisation energies in HSE06, one-shot or self-consistent, against 9 from photoemission on oxides and GaN: 7% off on average (our mark is 10%), and 3 are too large in size; the changes between them are 71% off (mark 50%), and 24 of 27 go the right way. This missed our marks. A search with twice the effort, from another seed, found a lower form, by over 0.02 J/m², in 3 of 34 films with an ending or moved ions that keep their phase. The largest gain was 0.09 J/m², or 8% of their mean surface energy. The records give the forms so found, but a film with no such start may have missed as much. With hydrogen on the faces, the levels depend on which of several nearly tied arrangements is lowest. In 33 of our first 94 watered films with several forms, those within 0.1 eV of each other differed by over 0.5 eV in the vacuum's step, and by up to 1.9 eV, or 30% of an ionisation energy. One-shot gaps are wider than self-consistent ones by 10% in TiO2, 32% in CeO2, and within 5% of them in our other compounds that had both."], "members": [{"member": "HfO2", "r²SCAN+rVV10": 5.69, "one-shot HSE06": 6.42}, {"member": "ZrO2", "r²SCAN+rVV10": 5.68, "one-shot HSE06": 6.41}, {"member": "Hf0.5Zr0.5O2", "r²SCAN+rVV10": 5.68, "one-shot HSE06": 6.41}], "agreement": {"margin": 0.05, "one-shot HSE06 against r²SCAN+rVV10": {"on_each_member's_sign": {"agree": 3, "disagree": 0}, "on_each_pair's_order": {"agree": 0, "disagree": 0, "too_close_to_tell": 3}, "mean_difference": 0.73, "mean_absolute_difference_as_percent_of_the_mean_size": 12.8, "mean_absolute_difference_in_changes_between_members_as_percent_of_their_mean_size": null}}}, {"quantity": "the energy of the change from the bare film, against free NH3 at 0 K, in eV for each (NH3 taken up)", "methods_and_checks": ["Single points, in VASP unless another code is named, on r²SCAN+rVV10 structures that the learned potential PET-MAD searched, at 0 K with static nuclei. One-shot HSE06 is HSE06's energy and levels on r²SCAN+rVV10's orbitals, without self-consistency. r²SCAN+rVV10's adsorption energies of water, with no vibrations, against 10 heats measured on oxides' powders: 39% off on average (our mark is 25%), and 10 are too large in size; the changes between them are 59% off (mark 50%), and 26 of 33 go the right way. This missed our marks. r²SCAN+rVV10's adsorption energies of water and ammonia, with no vibrations, against 6 from thermal desorption off single faces of TiO2 and MgO: 24% off on average (our mark is 25%), and 5 are too large in size; the changes between them are 40% off (mark 50%), and 6 of 6 go the right way. This met our marks. r²SCAN+rVV10's surface energies with water, against 7 measured on powders: 62% off on average (our mark is 25%), and 0 are too large in size; the changes between them are 92% off (mark 50%), and 13 of 17 go the right way. This missed our marks. A search with twice the effort, from another seed, found a lower form, by over 0.02 J/m², in 3 of 34 films with an ending or moved ions that keep their phase. The largest gain was 0.09 J/m², or 8% of their mean surface energy. The records give the forms so found, but a film with no such start may have missed as much."], "members": [{"member": "HfO2", "r²SCAN+rVV10": -1.401, "r²SCAN": -1.235, "PBEsol": -1.224, "LDA": -1.539, "one-shot HSE06": -1.059}, {"member": "ZrO2", "r²SCAN+rVV10": -1.277, "r²SCAN": -1.115, "PBEsol": -1.113, "LDA": -1.426, "one-shot HSE06": -0.956}, {"member": "Hf0.5Zr0.5O2", "r²SCAN+rVV10": -1.334, "r²SCAN": -1.169, "PBEsol": -1.164, "LDA": -1.477, "one-shot HSE06": -0.999}], "agreement": {"margin": 0.03, "all methods": {"on_each_member's_sign": {"agree": 3, "disagree": 0}, "on_each_pair's_order": {"agree": 3, "disagree": 0}}, "r²SCAN against r²SCAN+rVV10": {"on_each_member's_sign": {"agree": 3, "disagree": 0}, "on_each_pair's_order": {"agree": 3, "disagree": 0}, "mean_difference": 0.164, "mean_absolute_difference_as_percent_of_the_mean_size": 12.3, "mean_absolute_difference_in_changes_between_members_as_percent_of_their_mean_size": 3.2}, "PBEsol against r²SCAN+rVV10": {"on_each_member's_sign": {"agree": 3, "disagree": 0}, "on_each_pair's_order": {"agree": 3, "disagree": 0}, "mean_difference": 0.17, "mean_absolute_difference_as_percent_of_the_mean_size": 12.7, "mean_absolute_difference_in_changes_between_members_as_percent_of_their_mean_size": 10.5}, "LDA against r²SCAN+rVV10": {"on_each_member's_sign": {"agree": 3, "disagree": 0}, "on_each_pair's_order": {"agree": 3, "disagree": 0}, "mean_difference": -0.143, "mean_absolute_difference_as_percent_of_the_mean_size": 10.7, "mean_absolute_difference_in_changes_between_members_as_percent_of_their_mean_size": 8.9}, "one-shot HSE06 against r²SCAN+rVV10": {"on_each_member's_sign": {"agree": 3, "disagree": 0}, "on_each_pair's_order": {"agree": 3, "disagree": 0}, "mean_difference": 0.333, "mean_absolute_difference_as_percent_of_the_mean_size": 24.9, "mean_absolute_difference_in_changes_between_members_as_percent_of_their_mean_size": 16.9}}}, {"quantity": "the mean surface stress, in N/m", "methods_and_checks": ["Single points, in VASP unless another code is named, on r²SCAN+rVV10 structures that the learned potential PET-MAD searched, at 0 K with static nuclei. One-shot HSE06 is HSE06's energy and levels on r²SCAN+rVV10's orbitals, without self-consistency. It hasn't been checked against measurements. A search with twice the effort, from another seed, found a lower form, by over 0.02 J/m², in 3 of 34 films with an ending or moved ions that keep their phase. The largest gain was 0.09 J/m², or 8% of their mean surface energy. The records give the forms so found, but a film with no such start may have missed as much."], "members": [{"member": "HfO2", "r²SCAN+rVV10": 3.34}, {"member": "ZrO2", "r²SCAN+rVV10": 3.09}, {"member": "Hf0.5Zr0.5O2", "r²SCAN+rVV10": 3.22}]}]}